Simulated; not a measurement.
{"formula": "KNaRe2O8", "space_group": "C2/m", "property": "relaxed structure and formation energy", "method": {"name": "r²SCAN", "program": "our DFT code", "known_error": "On oxides and halides in our tests, it missed measured formation enthalpies by 0.07 eV per atom and volumes by 1% on average. Its competing phases and elements may have used any of our builds. Put on one zero, their energies agreed within 0.13 meV per atom in nine of ten, but about one magnetic run in fifty ended in another state."}, "notes": ["A learned potential took the relaxation's first steps, and DFT finished it. No distortion of lower symmetry was looked for, except any that an order of spins or orbitals brings, so the crystal may be unstable against one.", "The values with spin–orbit coupling rest on a further run, with no atom moved. All the others leave it out. In our tests on six compounds, our DFT code and VASP differed by 0.01 eV per atom on average in the coupling's effect on the formation energy.", "The hull is built from a list of measured and predicted phases of these elements, in the same method. Most of those were relaxed by a learned potential and then loosely by DFT, which in a few left the potential's cell as it was.", "In our tests the cohesive energies of 22 transition metals missed by 0.4 eV per atom on average, and a compound carries its elements' errors in proportion.", "A label such as O1 counts that element's sites, in the structure's order.", "The formation energy is relative to bcc K, bcc Na, hcp Re and O₂ molecules.", "Our list of phases has no other structure of this formula, so none was compared.", "The gap in r²SCAN is typically 20 to 30% too narrow, by our tests."], "values": {"formation_energy_eV_per_atom": -1.968, "energy_above_hull_meV_per_atom": 50, "cohesive_energy_eV_per_atom": 5.28, "band_gap_eV": 4.75, "gap_is_direct": false, "least_direct_gap_eV": 4.78, "density_g_per_cm3": 4.7, "volume_Å3_per_atom": 16.55, "magnetic_order": "none", "formation_energy_with_spin_orbit_eV_per_atom": -1.957, "band_gap_with_spin_orbit_eV": 4.72, "least_direct_gap_with_spin_orbit_eV": 4.74, "dimensions_of_bonding": 3, "is_polar": false, "nearest_neighbours_Å": {"Re–O": 1.73, "Na–O": 2.44, "K–O": 2.66}, "neighbours": {"K": "10 O (2 at 2.66, 4 at 2.99 and 4 at 3.32 Å, the nearest two 180° apart) [4 more O at 3.83 Å]", "Na": "6 O (4 at 2.44 and 2 at 2.60 Å) [NaO₆ octahedron, angles 78 to 102°]", "Re": "4 O at 1.73 Å [ReO₄ tetrahedron]", "O1": "1 Re at 1.73 Å and 1 K at 2.66 Å", "O2": "1 Re at 1.73 Å, 1 Na at 2.60 Å and 2 K at 3.32 Å", "O3": "1 Re at 1.73 Å, 1 Na at 2.44 Å and 1 K at 2.99 Å"}, "shortest_distances_of_other_pairs_Å": {"Na–Re": 3.63, "K–Re": 3.66}, "lowest_mixture_of_other_formulas": [{"formula": "KReO4", "space_group": "I4_1/a", "share_of_atoms": 0.5, "formation_energy_eV_per_atom": -2.054, "structure_is_from": "the Materials Project"}, {"formula": "NaReO4", "space_group": "I4_1/a", "share_of_atoms": 0.5, "formation_energy_eV_per_atom": -1.983, "structure_is_from": "the Materials Project"}], "energy_above_that_mixture_meV_per_atom": 50}, "structure": {"cell": {"a": 10.671, "b": 5.874, "c": 6.807, "beta": 111.46}, "sites": [["K", "2a", 0, 0, 0], ["Na", "2d", 0, 0.5, 0.5], ["Re", "4i", 0.2113, 0, 0.6802], ["O", "4i", 0.1551, 0, 0.4078], ["O", "4i", 0.3853, 0, 0.7783], ["O", "8j", 0.1475, 0.2381, 0.761]], "relaxed_in": "r²SCAN", "before_relaxation": {"source": "a calculated one from the Alexandria database", "space_group": "C2/m", "cell": {"a": 11.015, "b": 6.162, "c": 6.951, "beta": 111.03}, "sites": [["K", "2a", 0, 0, 0], ["Na", "2d", 0, 0.5, 0.5], ["Re", "4i", 0.2057, 0, 0.6689], ["O", "4i", 0.1501, 0, 0.3994], ["O", "4i", 0.3765, 0, 0.7626], ["O", "8j", 0.1442, 0.2312, 0.751]]}}, "notes_on_the_results": {"notes": ["Through its 6 O, Na shares corners with 6 Re. Through its 4 O, Re shares corners with 3 Na. That count leaves out K.", "No moments survive from a start with parallel spins.", "The band gap is indirect, from the zone-boundary point k = (0, 0, 0.5) to the zone-boundary point k = (0.5, 0.5, −0.5). The least direct gap lies at a point near k = (0.02, 0.21, −0.5). Here k is in the reciprocal axes of the conventional cell."]}, "run_times": {"relaxation_and_ground_state": ["The learned potential PET-MAD, first guess at the structure, which DFT may not use (12 atoms): 18 s on 4 vCPUs (AMD EPYC).", "Our DFT code, r²SCAN single point, 3 runs (12 atoms): from 6 s (30 k-points) to 18 s (196 k-points) on 4 vCPUs (Intel Xeon), summing to 37 s.", "Our DFT code, r²SCAN relaxation (12 atoms, 48 k-points, 7 steps): 15 s on 4 vCPUs (Intel Xeon).", "Our DFT code, r²SCAN single point with band energies (12 atoms, 48 k-points, bands at 105 k-points): 9 s on 16 vCPUs (Intel Xeon).", "Our DFT code, r²SCAN single point with band energies, 2 runs (12 atoms, 48 k-points): 9 s (bands at 27 k-points) and 16 s (bands at 71 k-points) on 4 vCPUs (Intel Xeon).", "Our DFT code, r²SCAN+SOC single point with band energies (12 atoms, 30 k-points, bands at 13 k-points): 11 s on 16 vCPUs (Intel Xeon).", "Together these used 12 vCPU-minutes."]}}